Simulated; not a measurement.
{"material": "amorphous Si₇₈Mg₂₂ oxynitride with 44% N", "family": "silicate glasses and oxynitrides", "design": {"base": "Si", "second": "Mg", "second_percent": 22, "third": null, "third_percent": 0, "fourth": null, "fourth_percent": 0, "nitrogen": 44}, "nominal_atomic_percent": {"Mg": 8.95, "N": 26.11, "O": 33.23, "Si": 31.72}, "method": "One cell of this glass, which learned potentials quenched from the melt and DFT then relaxed. One cell's values scatter about the glass's. Springs kept the hot anions from pairing. So fast a quench leaves more disorder than a real glass has, and the composition may really crystallise or unmix. VASP then calculated the cells in r²SCAN+rVV10 at one k-point, without spin. A cell counts as relaxed if no force is over 0.15 eV/Å. A learned potential proposes how the ions follow a strain or a field, and directions in which it slides are pinned. That can leave one cell's modulus a fifth too high. The moduli are Voigt's averages, an upper bound. Neighbours are counted within 1.32 times the cation's usual distance to its three nearest anions, and their means are over the cations. The mean bond length averages each kind of bond's median. The formation energy is from the elements' crystals and molecules, whose runs had their own cutoff and k-meshes, with no correction. The electrons' responses are plain r²SCAN's. The spectrum is of independent electrons on a finer mesh, with the empty bands raised by HSE06's shift. Tauc's line is fitted where α is 30,000 to 200,000 per cm, and no gap is given where it ends well below the cells' lowest transitions. The index is at 633 nm, from ε∞ in a finite field, with that spectrum's dispersion.", "check_against_measurements": {"summary": "Against measurements on dense films and bulk glasses of oxides and oxynitrides, this method's mean error, and its root-mean-square error in a change, were: density 1% low and 5% (45 cases); Young's modulus 18% low and 21% (29 cases); index 1% high and 3% (34 cases); dielectric constant κ 3% low and 37% (76 cases); Tauc gap 13% low and 23% (31 cases, and 1 with no value). Over amorphous materials of all sorts, they were 1% high and 2% for 50 bond lengths, and 1% high and 13% for 53 coordination numbers. No formation energy or thermal conductivity was compared.", "properties": {"density": {"bar": "met", "least_change_taken_as_resolved": "12%"}, "Young's modulus": {"bar": "missed, with an error in a change of 21% (23% among films), against a bar of 11% and 64% for predicting no change", "least_change_taken_as_resolved": "26%"}, "refractive index": {"bar": "missed, with an error in a change of 4.1% among films, against a bar of 3.5% and 19% for predicting no change", "least_change_taken_as_resolved": "7%"}, "dielectric constant κ": {"bar": "missed, with an error in a change of 37% (45% among films), against a bar of 15% and 90% for predicting no change", "least_change_taken_as_resolved": "45%"}, "Tauc gap": {"bar": "missed, with an error in a change of 23%, against a bar of 9% and 39% for predicting no change", "least_change_taken_as_resolved": "26%"}, "mean bond length": {"bar": "missed, with an error in a change of 2.7% among films, against a bar of 2% and 22% for predicting no change", "least_change_taken_as_resolved": "4%"}, "mean coordination number": {"bar": "missed, with an error in a change of 13% (15% among films), against a bar of 10% and 69% for predicting no change", "least_change_taken_as_resolved": "17%"}}}, "atoms_in_the_cell": {"Mg": 9, "N": 26, "O": 32, "Si": 31}, "density_g_per_cm3": 2.667, "youngs_modulus_gpa": 122.987, "mean_coordination": 4.025, "mean_bond_length_angstrom": 1.779, "formation_energy_ev_per_atom": -2.046, "static_dielectric_constant": 6.921, "refractive_index": 1.735, "tauc_gap_ev": 4.982, "bulk_modulus_gpa": 79.344, "shear_modulus_gpa": 49.525, "electronic_dielectric_constant": 2.947, "hse06_gap_between_levels_at_gamma_ev": 4.551, "failures": [], "structure_from_the_learned_potential": {"cubic_cell_side_angstrom": 10.716, "positions_angstrom": {"Mg": [[9.541, 3.279, 9.34], [4.441, 4.371, 9.243], [6.644, 3.044, 0.052], [3.919, 0.044, 5.862], [2.545, 1.179, 2.315], [6.545, 10.49, 7.911], [3.144, 9.285, 0.636], [1.628, 4.574, 7.937], [9.398, 6.945, 7.636]], "N": [[5.985, 4.301, 1.644], [6.778, 5.905, 3.961], [8.996, 7.03, 5.46], [1.759, 4.653, 9.97], [4.242, 4.561, 4.048], [0.342, 3.811, 1.52], [0.63, 6.37, 1.159], [2.354, 2.073, 0.507], [6.635, 4.389, 9.119], [4.276, 2.458, 2.69], [6.589, 8.612, 4.656], [0.066, 5.403, 6.633], [4.89, 6.743, 5.936], [3.85, 9.094, 4.633], [8.573, 3.433, 7.216], [8.607, 0.673, 7.986], [9.014, 8.747, 8.52], [6.005, 4.222, 6.19], [6.72, 9.991, 9.85], [3.988, 2.12, 5.588], [8.837, 4.728, 2.227], [1.903, 2.582, 3.684], [3.034, 7.338, 0.093], [6.327, 9.264, 1.81], [6.346, 1.662, 7.095], [9.743, 2.023, 3.019]], "O": [[2.082, 10.343, 6.728], [4.739, 2.606, 9.981], [2.987, 0.997, 8.786], [4.326, 0.103, 0.241], [0.547, 0.634, 4.766], [8.676, 8.666, 0.538], [10.519, 3.146, 5.288], [7.068, 2.373, 3.461], [6.327, 1.238, 1.23], [2.506, 9.905, 2.375], [0.36, 0.041, 8.689], [7.531, 6.036, 7.537], [8.46, 7.905, 3.018], [5.49, 0.324, 3.613], [5.209, 9.492, 6.808], [1.24, 8.845, 4.538], [3.033, 4.821, 1.573], [9.763, 5.252, 9.643], [0.203, 5.705, 3.766], [5.053, 6.384, 8.702], [2.368, 9.333, 9.359], [7.066, 6.624, 1.374], [3.496, 4.819, 7.505], [0.794, 7.086, 9.215], [2.906, 7.359, 7.829], [10.303, 9.619, 6.482], [8.013, 10.608, 3.381], [8.518, 1.424, 5.395], [0.319, 3.107, 7.944], [7.164, 7.355, 9.742], [2.671, 7.31, 2.794], [8.707, 2.695, 0.352]], "Si": [[0.445, 5.79, 10.201], [7.198, 4.396, 7.459], [5.383, 2.657, 6.251], [6.647, 6.107, 8.974], [5.465, 5.389, 4.965], [8.365, 1.403, 3.813], [6.578, 9.816, 3.436], [10.278, 6.085, 5.188], [2.313, 7.68, 9.321], [7.74, 7.343, 4.389], [1.791, 3.645, 0.616], [7.178, 5.311, 2.333], [2.618, 8.776, 3.59], [3.598, 1.513, 10.24], [0.378, 2.146, 4.162], [8.049, 1.754, 6.909], [10.215, 3.767, 6.726], [4.074, 6.335, 7.371], [4.487, 4.187, 2.36], [9.48, 3.142, 1.709], [5.097, 8.446, 5.532], [1.907, 10.579, 8.373], [5.779, 1.689, 2.736], [10.482, 5.316, 2.217], [0.836, 10.011, 5.584], [9.702, 10.157, 7.938], [3.429, 2.955, 4.227], [7.951, 8.801, 9.785], [6.009, 10.439, 0.544], [7.642, 8.099, 1.627], [2.354, 6.526, 1.401]]}}, "structure_relaxed_by_dft": {"cubic_cell_side_angstrom": 10.697, "positions_angstrom": {"Mg": [[9.526, 3.257, 9.316], [4.448, 4.374, 9.234], [6.634, 3.042, 0.057], [3.922, 0.051, 5.843], [2.538, 1.174, 2.308], [6.539, 10.466, 7.898], [3.151, 9.263, 0.632], [1.642, 4.517, 7.922], [9.414, 6.898, 7.672]], "N": [[5.975, 4.294, 1.647], [6.774, 5.897, 3.963], [8.993, 7.014, 5.461], [1.735, 4.64, 9.945], [4.228, 4.563, 4.044], [0.338, 3.799, 1.52], [0.616, 6.363, 1.147], [2.342, 2.057, 0.495], [6.62, 4.392, 9.106], [4.262, 2.458, 2.686], [6.579, 8.596, 4.664], [0.084, 5.38, 6.629], [4.884, 6.729, 5.929], [3.845, 9.081, 4.623], [8.56, 3.428, 7.21], [8.587, 0.663, 7.975], [9.003, 8.718, 8.505], [6.001, 4.211, 6.169], [6.721, 9.988, 9.835], [3.972, 2.118, 5.581], [8.821, 4.719, 2.224], [1.891, 2.58, 3.671], [3.019, 7.326, 0.084], [6.305, 9.251, 1.811], [6.327, 1.669, 7.101], [9.719, 2.009, 3.01]], "O": [[2.077, 10.33, 6.698], [4.738, 2.605, 9.969], [2.991, 1.009, 8.749], [4.318, 0.108, 0.232], [0.535, 0.627, 4.748], [8.666, 8.659, 0.544], [10.48, 3.145, 5.268], [7.057, 2.377, 3.456], [6.31, 1.246, 1.23], [2.514, 9.886, 2.366], [0.363, 0.043, 8.668], [7.522, 6.037, 7.522], [8.448, 7.894, 3.017], [5.478, 0.334, 3.626], [5.194, 9.478, 6.808], [1.233, 8.814, 4.52], [3.024, 4.813, 1.559], [9.733, 5.251, 9.585], [0.213, 5.7, 3.756], [5.036, 6.38, 8.693], [2.38, 9.326, 9.32], [7.052, 6.614, 1.377], [3.502, 4.795, 7.493], [0.783, 7.086, 9.187], [2.889, 7.342, 7.799], [10.285, 9.588, 6.471], [7.994, 10.583, 3.378], [8.493, 1.416, 5.394], [0.324, 3.067, 7.925], [7.14, 7.353, 9.738], [2.674, 7.287, 2.787], [8.682, 2.692, 0.345]], "Si": [[0.433, 5.784, 10.171], [7.185, 4.39, 7.443], [5.365, 2.654, 6.248], [6.637, 6.108, 8.959], [5.458, 5.382, 4.958], [8.348, 1.396, 3.811], [6.555, 9.795, 3.443], [10.276, 6.073, 5.184], [2.306, 7.673, 9.293], [7.738, 7.334, 4.395], [1.777, 3.626, 0.603], [7.169, 5.303, 2.337], [2.616, 8.755, 3.578], [3.593, 1.51, 10.214], [0.37, 2.141, 4.148], [8.029, 1.751, 6.907], [10.2, 3.752, 6.715], [4.065, 6.321, 7.356], [4.474, 4.188, 2.356], [9.459, 3.132, 1.707], [5.083, 8.431, 5.53], [1.908, 10.57, 8.341], [5.763, 1.693, 2.738], [10.461, 5.308, 2.211], [0.827, 9.985, 5.563], [9.685, 10.128, 7.927], [3.416, 2.953, 4.219], [7.944, 8.792, 9.769], [6.004, 10.428, 0.543], [7.626, 8.091, 1.628], [2.343, 6.517, 1.389]]}}, "run_times": ["melt and quench on the learned potential PET-MAD-S 1.6 (with VASP's single points, to correct its pressure), 6 runs (98 to 101 atoms): 5,569 to 7,616 s each on 4 vCPUs (AMD EPYC).", "r²SCAN+rVV10 relaxation in VASP, 6 runs (98 to 101 atoms): 191 to 432 s each on 16 vCPUs (AMD EPYC, Intel Xeon).", "r²SCAN response to a field in VASP, 4 runs (98 to 101 atoms): 407 to 1,192 s each on 16 vCPUs (AMD EPYC, Intel Xeon).", "r²SCAN+rVV10 force constants in VASP, 4 runs (98 to 101 atoms): 430 to 804 s each on 16 vCPUs (AMD EPYC, Intel Xeon).", "r²SCAN+rVV10 elastic constants in VASP, 6 runs (98 to 101 atoms): 643 to 4,862 s each on 16 vCPUs (AMD EPYC, Intel Xeon).", "HSE06 levels in VASP, 4 runs (98 to 101 atoms): 82 to 197 s each on 16 vCPUs (AMD EPYC).", "r²SCAN optical spectrum in VASP, 4 runs (98 to 101 atoms): 318 to 727 s each on 16 vCPUs (AMD EPYC)."]}